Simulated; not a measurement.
{"material": "amorphous Hf₄₄Y₃₁Al₂₅ oxide", "family": "amorphous high-κ oxides", "design": {"base": "Hf", "second": "Y", "second_percent": 31, "third": "Al", "third_percent": 25, "fourth": null, "fourth_percent": 0, "nitrogen": 0}, "nominal_atomic_percent": {"Al": 9.19, "Hf": 16.18, "O": 63.24, "Y": 11.4}, "method": "One cell of this glass, which learned potentials quenched from the melt and DFT then relaxed. One cell's values scatter about the glass's. Springs kept the hot anions from pairing. So fast a quench leaves more disorder than a real glass has, and the composition may really crystallise or unmix. VASP then calculated the cells in r²SCAN+rVV10 at one k-point, without spin. A cell counts as relaxed if no force is over 0.15 eV/Å. A learned potential proposes how the ions follow a strain or a field, and directions in which it slides are pinned. That can leave one cell's modulus a fifth too high. The moduli are Voigt's averages, an upper bound. Neighbours are counted within 1.32 times the cation's usual distance to its three nearest anions, and their means are over the cations. The mean bond length averages each kind of bond's median. The formation energy is from the elements' crystals and molecules, whose runs had their own cutoff and k-meshes, with no correction. The electrons' responses are plain r²SCAN's. The spectrum is of independent electrons on a finer mesh, with the empty bands raised by HSE06's shift. Tauc's line is fitted where α is 30,000 to 200,000 per cm, and no gap is given where it ends well below the cells' lowest transitions. The index is at 633 nm, from ε∞ in a finite field, with that spectrum's dispersion.", "check_against_measurements": {"summary": "Against measurements on dense films and bulk glasses of oxides and oxynitrides, this method's mean error, and its root-mean-square error in a change, were: density 1% low and 5% (45 cases); Young's modulus 18% low and 21% (29 cases); index 1% high and 3% (34 cases); dielectric constant κ 3% low and 37% (76 cases); Tauc gap 13% low and 23% (31 cases, and 1 with no value). Over amorphous materials of all sorts, they were 1% high and 2% for 50 bond lengths, and 1% high and 13% for 53 coordination numbers. No formation energy or thermal conductivity was compared.", "properties": {"density": {"bar": "met", "least_change_taken_as_resolved": "12%"}, "Young's modulus": {"bar": "missed, with an error in a change of 21% (23% among films), against a bar of 11% and 64% for predicting no change", "least_change_taken_as_resolved": "26%"}, "refractive index": {"bar": "missed, with an error in a change of 4.1% among films, against a bar of 3.5% and 19% for predicting no change", "least_change_taken_as_resolved": "7%"}, "dielectric constant κ": {"bar": "missed, with an error in a change of 37% (45% among films), against a bar of 15% and 90% for predicting no change", "least_change_taken_as_resolved": "57%"}, "Tauc gap": {"bar": "missed, with an error in a change of 23%, against a bar of 9% and 39% for predicting no change", "least_change_taken_as_resolved": "26%"}, "mean bond length": {"bar": "missed, with an error in a change of 2.7% among films, against a bar of 2% and 22% for predicting no change", "least_change_taken_as_resolved": "4%"}, "mean coordination number": {"bar": "missed, with an error in a change of 13% (15% among films), against a bar of 10% and 69% for predicting no change", "least_change_taken_as_resolved": "17%"}}}, "atoms_in_the_cell": {"Al": 9, "Hf": 16, "O": 62, "Y": 11}, "density_g_per_cm3": 6.807, "youngs_modulus_gpa": 127.251, "mean_coordination": 6.056, "mean_bond_length_angstrom": 2.112, "formation_energy_ev_per_atom": -3.645, "static_dielectric_constant": 17.02, "refractive_index": 1.964, "tauc_gap_ev": 5.48, "bulk_modulus_gpa": 119.089, "shear_modulus_gpa": 48.131, "electronic_dielectric_constant": 3.759, "hse06_gap_between_levels_at_gamma_ev": 5.474, "failures": [], "structure_from_the_learned_potential": {"cubic_cell_side_angstrom": 10.771, "positions_angstrom": {"Al": [[5.695, 6.985, 10.349], [4.109, 3.428, 10.045], [8.657, 8.045, 2.359], [10.198, 10.618, 3.3], [3.097, 9.001, 7.289], [4.002, 8.582, 4.809], [8.282, 5.71, 0.797], [6.073, 0.467, 5.988], [6.226, 2.611, 7.901]], "Hf": [[3.035, 10.564, 1.348], [6.096, 6.234, 3.039], [7.142, 10.395, 0.263], [6.126, 8.857, 8.005], [8.894, 7.928, 9.557], [4.335, 3.04, 2.428], [0.671, 10.411, 6.181], [1.666, 1.801, 10.365], [8.724, 8.725, 5.765], [4.504, 0.667, 9.398], [9.064, 1.047, 9.043], [2.507, 5.319, 4.092], [6.193, 3.569, 4.931], [8.108, 2.373, 1.907], [2.732, 5.736, 0.427], [9.107, 5.234, 4.41]], "O": [[2.665, 4.858, 6.107], [8.317, 6.145, 2.671], [9.177, 7.291, 0.699], [8.104, 1.55, 0.007], [1.456, 1.145, 1.468], [0.228, 4.644, 7.729], [6.872, 5.532, 4.735], [6.503, 6.083, 0.892], [7.98, 8.247, 4.089], [5.025, 10.388, 4.915], [8.434, 4.036, 5.926], [2.995, 2.2, 8.809], [0.011, 8.557, 5.673], [3.727, 1.992, 0.378], [10.11, 8.998, 2.637], [2.413, 3.383, 3.19], [1.204, 1.677, 5.922], [5.003, 10.362, 0.507], [4.251, 9.62, 8.481], [3.347, 4.775, 9.173], [1.104, 6.323, 10.288], [8.989, 9.941, 9.98], [9.276, 3.341, 3.594], [4.526, 5.045, 3.501], [7.285, 8.937, 1.688], [4.14, 1.038, 2.666], [10.709, 2.175, 9.374], [9.087, 4.089, 0.913], [4.228, 4.35, 0.836], [7.939, 7.884, 7.642], [1.345, 3.707, 0.399], [9.206, 6.549, 5.991], [9.87, 0.36, 7.33], [5.826, 6.605, 8.582], [10.535, 7.772, 8.55], [7.107, 9.929, 6.535], [1.076, 10.617, 3.946], [2.698, 7.252, 4.727], [2.567, 10.722, 10.104], [3.404, 9.451, 3.126], [6.442, 3.4, 2.772], [0.399, 5.386, 4.4], [2.751, 9.72, 5.721], [6.749, 8.406, 9.992], [8.513, 5.751, 9.554], [4.684, 8.1, 6.513], [5.573, 2.661, 9.497], [1.823, 8.967, 1.073], [5.888, 4.116, 6.975], [3.989, 7.188, 10.707], [7.038, 1.746, 5.242], [2.474, 7.401, 7.832], [1.565, 9.848, 7.875], [7.967, 2.28, 7.891], [6.975, 0.742, 2.071], [4.485, 2.665, 4.649], [9.392, 10.664, 4.89], [9.743, 1.245, 2.341], [5.198, 1.29, 7.28], [6.498, 10.751, 9.1], [5.265, 7.839, 3.688], [2.099, 6.197, 2.28]], "Y": [[7.723, 5.59, 7.417], [1.812, 3.257, 7.269], [0.449, 3.001, 2.357], [0.631, 6.623, 6.696], [9.127, 1.965, 5.827], [10.531, 4.66, 9.842], [3.084, 0.841, 4.548], [1.434, 8.304, 3.078], [5.723, 9.947, 2.912], [4.081, 5.948, 7.46], [1.582, 8.482, 9.69]]}}, "structure_relaxed_by_dft": {"cubic_cell_side_angstrom": 10.733, "positions_angstrom": {"Al": [[5.668, 6.971, 10.314], [4.091, 3.425, 10.014], [8.625, 8.004, 2.346], [10.167, 10.578, 3.275], [3.084, 8.978, 7.271], [3.98, 8.561, 4.793], [8.254, 5.682, 0.777], [6.054, 0.473, 5.958], [6.207, 2.605, 7.877]], "Hf": [[3.021, 10.512, 1.354], [6.086, 6.222, 3.02], [7.123, 10.354, 0.272], [6.103, 8.827, 7.965], [8.862, 7.904, 9.516], [4.327, 3.021, 2.401], [0.667, 10.371, 6.145], [1.657, 1.787, 10.333], [8.693, 8.694, 5.74], [4.503, 0.666, 9.378], [9.009, 1.031, 9.005], [2.51, 5.284, 4.078], [6.178, 3.561, 4.913], [8.084, 2.364, 1.904], [2.713, 5.717, 0.419], [9.076, 5.219, 4.396]], "O": [[2.631, 4.845, 6.095], [8.298, 6.114, 2.654], [9.153, 7.259, 0.693], [8.076, 1.551, 0.011], [1.463, 1.149, 1.476], [0.196, 4.624, 7.684], [6.859, 5.524, 4.718], [6.478, 6.058, 0.881], [7.924, 8.216, 4.066], [4.997, 10.344, 4.908], [8.392, 4.02, 5.896], [2.99, 2.201, 8.793], [0.023, 8.518, 5.621], [3.713, 2.008, 0.397], [10.07, 8.952, 2.635], [2.415, 3.351, 3.184], [1.141, 1.697, 5.894], [4.998, 10.345, 0.495], [4.243, 9.602, 8.45], [3.324, 4.764, 9.136], [1.087, 6.304, 10.245], [8.976, 9.9, 9.965], [9.242, 3.317, 3.59], [4.524, 5.022, 3.504], [7.247, 8.881, 1.676], [4.14, 1.021, 2.659], [10.664, 2.161, 9.333], [9.077, 4.073, 0.919], [4.223, 4.358, 0.835], [7.921, 7.86, 7.613], [1.363, 3.709, 0.387], [9.177, 6.534, 5.962], [9.81, 0.306, 7.307], [5.808, 6.589, 8.551], [10.493, 7.734, 8.495], [7.082, 9.894, 6.502], [1.074, 10.587, 3.93], [2.686, 7.216, 4.736], [2.568, 10.686, 10.079], [3.388, 9.403, 3.12], [6.419, 3.386, 2.759], [0.399, 5.358, 4.364], [2.732, 9.697, 5.703], [6.726, 8.384, 9.954], [8.465, 5.719, 9.534], [4.67, 8.077, 6.493], [5.559, 2.654, 9.474], [1.793, 8.927, 1.078], [5.858, 4.109, 6.956], [3.965, 7.188, 10.674], [7.022, 1.74, 5.215], [2.471, 7.378, 7.81], [1.555, 9.819, 7.852], [7.95, 2.295, 7.861], [6.965, 0.727, 2.081], [4.466, 2.653, 4.65], [9.358, 10.623, 4.863], [9.719, 1.236, 2.32], [5.18, 1.287, 7.254], [6.516, 10.726, 9.055], [5.227, 7.8, 3.677], [2.086, 6.165, 2.277]], "Y": [[7.702, 5.561, 7.394], [1.793, 3.249, 7.255], [0.441, 3.007, 2.356], [0.651, 6.599, 6.656], [9.125, 1.964, 5.8], [10.485, 4.636, 9.801], [3.067, 0.867, 4.532], [1.419, 8.253, 3.084], [5.709, 9.905, 2.915], [4.071, 5.93, 7.418], [1.568, 8.458, 9.664]]}}, "run_times": ["melt and quench on the learned potential PET-MAD-S 1.6 (with VASP's single points, to correct its pressure), 6 runs (98 to 103 atoms): 6,679 to 9,343 s each on 4 vCPUs (AMD EPYC).", "r²SCAN+rVV10 relaxation in VASP, 6 runs (98 to 103 atoms): 365 to 808 s each on 16 vCPUs (AMD EPYC, Intel Xeon).", "r²SCAN response to a field in VASP, 4 runs (98 atoms): 866 to 1,777 s each on 16 vCPUs (AMD EPYC, Intel Xeon).", "r²SCAN+rVV10 force constants in VASP, 4 runs (98 atoms): 633 to 809 s each on 16 vCPUs (AMD EPYC).", "r²SCAN+rVV10 elastic constants in VASP, 6 runs (98 to 103 atoms): 913 to 1,233 s each on 16 vCPUs (AMD EPYC, Intel Xeon).", "HSE06 levels in VASP, 4 runs (98 atoms): 189 to 219 s each on 16 vCPUs (AMD EPYC, Intel Xeon).", "r²SCAN optical spectrum in VASP, 4 runs (98 atoms): 614 to 859 s each on 16 vCPUs (AMD EPYC)."]}